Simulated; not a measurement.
{"material": "amorphous SiO₂/largely crystalline HfO₂ with an oxide layer of 75% Ge and 25% Ca", "family": "dipole layers between amorphous silica and largely crystalline hafnia", "design": {"dopant": "Ge", "codopant": "Ca", "share": 25}, "added_cations_1e14_per_cm2": {"Ca": 1.81, "Ge": 5.44}, "method": "Learned potentials made this structure. NEP89 quenched the two films, and PET-MAD relaxed them, and then, with every mass set to 25 u, melted the middle of the stack at 5000 K, held it at 3200 K for 4.5 ps, cooled it to 1400 K in 9 ps and then to 100 K, and relaxed it. r²SCAN at 500 eV (PAW, Γ point, dipole correction) then relaxed it for up to 12 steps, towards 0.12 eV/Å. Atoms tagged 0 stayed where the potentials put them, and those tagged 2 moved as one body. The undoped stacks' and crystalline oxides' values were calculated beforehand in the DFT code, with the same PAW files. A threshold shift is the vacuum step of a blank, which is the same stack with a layer of HfO₂, less this stack's.", "check_against_measurements": "This method missed its check: for six elements, differences between mean shifts were 0.32 V off, where 0.25 was allowed and predicting no change gives 0.44. That supports a large change's direction, and not its size. The other quantities are unchecked. No measured shift was compared for Ca. No measured shift was compared for Ge.", "limits": "There is no silicon channel, gate metal or fixed charge, and the layer was put at the interface by hand. The potentials have no explicit long-range electrostatics. PET-MAD's energies favour large dipoles more than r²SCAN's do, so it probably exaggerates differences between layers. The slab's free faces can set its gap. The melt's height is fixed by an assumed volume for each oxide, which the added thickness mostly repeats.", "note": "This is one small glass. Its step scatters from glass to glass by 0.6 to 1.2 V, depending on the layer, so only the mean of many is a prediction. A state's shares are as the DFT code divides it among the atoms, and another division would give other shares.", "zero_of_the_shifts": "The blank only adds HfO₂ to HfO₂, which should shift nothing, yet its vacuum step lies 0.26 ± 0.05 V from that of the stack with no layer, for an unknown cause. So the zero of these shifts is unsure by about that much, and those from the blank were mostly more negative than the measured ones. This layer's mean shift is negative from the blank and positive from the stack with no layer, so the calculation doesn't show which way it moves a threshold.", "threshold_shift_of_all_cells_V": {"mean": -0.26, "standard_error": 0.087, "cells": 128, "mean_from_the_stack_with_no_layer": 0.005}, "r2SCAN": {"vacuum_step_hafnia_less_silica_eV": 0.053, "slab_gap_eV": 3.193, "highest_filled_state_shares": {"O": 0.95, "Si": 0.0, "Hf": 0.05, "Ge": 0.0, "Ca": 0.0}, "lowest_empty_state_shares": {"O": 0.63, "Si": 0.09, "Hf": 0.02, "Ge": 0.23, "Ca": 0.02}, "threshold_shift_V": -1.198, "largest_force_left_eV_per_angstrom": 0.099, "dopants": {"Ca": {"effective_coordination_number": 5.32, "oxygen_bond_angstrom": 2.363, "share_of_its_oxygens_on_Si": 0.46, "share_of_its_oxygens_on_Hf": 0.38}, "Ge": {"effective_coordination_number": 3.94, "oxygen_bond_angstrom": 1.753, "share_of_its_oxygens_on_Si": 0.45, "share_of_its_oxygens_on_Hf": 0.35}}, "Si_O_Si_bridges": 41, "oxygens_on_one_Si": 14, "O_O_bonds": 0}, "structure_from_the_learned_potentials": {"cell_angstrom": [10.5, 10.5, 29.0], "elements": "O O O O O O O O O Si O O Si Si O Si Si Si O O O O O O O Si O O O O O Si O O O O O O O O O O Si Si Si O Si O O O Si O O O Si Si O O Si Si Si O Si O Si Si O O Si O Si Si O Hf O O Hf Hf Hf O O Hf Hf O O O O Hf O O O O Hf Hf Hf Hf Hf O O O O Hf Hf O O O Hf O Hf O O O Hf Hf O O Hf O O Hf O Hf O O O Hf Hf O O O O O O Hf O O O O O O O O O O O Ge Ca Ge O O O Ca O Ge O O O Ge O Ge O O O O Ge O", "tags": "0110111011010100010100100010011100100001110011011111110100010000010011112111221212211112112211111122211222221222112122222212122111112212221211111111111111111111111111", "positions_angstrom": [[2.528, 2.356, 7.754], [2.482, 7.979, 11.047], [9.574, 0.4, 10.476], [9.384, 2.866, 5.481], [1.411, 4.265, 11.041], [3.601, 3.126, 14.571], [9.663, 9.817, 14.996], [5.701, 1.542, 8.139], [3.762, 2.665, 10.051], [2.439, 8.572, 9.538], [9.777, 0.232, 5.751], [9.499, 3.03, 11.521], [1.121, 2.605, 8.528], [10.0, 8.548, 15.948], [4.651, 5.591, 5.211], [5.046, 5.304, 8.366], [5.757, 1.38, 6.526], [10.161, 9.622, 9.672], [10.267, 6.33, 7.567], [4.372, 4.192, 12.328], [6.161, 8.542, 7.869], [0.676, 4.146, 8.371], [0.506, 7.84, 12.759], [8.3, 8.687, 6.199], [2.06, 7.514, 8.352], [2.782, 2.344, 6.135], [2.994, 6.614, 13.155], [6.246, 7.569, 5.426], [6.214, 5.723, 7.334], [8.202, 7.679, 12.288], [1.289, 9.718, 9.505], [10.287, 4.436, 11.16], [2.756, 3.814, 5.447], [6.211, 10.37, 6.052], [2.544, 2.3, 12.339], [10.495, 1.789, 7.686], [9.468, 9.701, 8.205], [2.093, 6.323, 6.042], [4.251, 1.66, 5.913], [3.967, 9.072, 9.249], [1.257, 2.027, 10.008], [6.376, 2.247, 10.659], [6.706, 8.83, 6.372], [8.045, 3.649, 6.068], [2.136, 7.937, 12.637], [6.613, 0.861, 14.815], [3.29, 5.213, 6.03], [9.88, 8.165, 10.423], [7.959, 1.017, 12.396], [4.885, 6.621, 9.303], [2.352, 2.862, 10.858], [5.66, 4.089, 9.205], [5.885, 6.387, 12.129], [9.893, 5.723, 12.056], [1.117, 7.121, 7.081], [3.922, 2.762, 13.049], [1.428, 1.684, 5.486], [7.371, 4.934, 5.239], [9.78, 4.975, 8.333], [9.409, 1.36, 11.766], [6.162, 5.963, 5.728], [6.855, 2.518, 6.091], [9.676, 9.382, 6.635], [8.59, 4.231, 7.508], [10.389, 1.69, 6.055], [5.352, 8.201, 9.235], [3.717, 4.89, 7.56], [0.492, 8.458, 6.389], [6.598, 7.909, 12.088], [9.328, 4.954, 9.877], [5.337, 2.467, 9.495], [9.739, 7.372, 11.868], [3.632, 9.083, 23.789], [3.687, 4.631, 18.432], [7.542, 2.581, 18.83], [3.485, 5.642, 20.125], [1.884, 2.682, 23.358], [1.884, 7.931, 23.356], [5.516, 1.297, 19.474], [7.135, 6.642, 23.725], [0.211, 0.201, 20.144], [3.633, 5.267, 22.258], [5.384, 7.93, 23.357], [3.851, 0.727, 15.881], [2.314, 3.357, 19.387], [8.981, 0.279, 18.076], [7.387, 5.255, 20.106], [0.137, 0.017, 22.258], [1.997, 5.76, 17.982], [5.269, 5.58, 17.798], [0.131, 3.832, 23.782], [5.382, 9.397, 21.969], [1.887, 1.474, 19.62], [8.924, 1.455, 19.689], [2.61, 9.653, 15.497], [7.475, 9.394, 18.124], [6.749, 4.467, 18.374], [10.278, 4.484, 16.464], [0.134, 6.643, 23.725], [3.635, 1.392, 23.731], [1.884, 4.146, 21.967], [5.796, 9.517, 15.148], [0.555, 9.418, 18.488], [8.886, 9.401, 21.965], [1.886, 1.42, 21.777], [8.887, 6.672, 21.771], [8.884, 2.68, 23.351], [0.134, 9.084, 23.782], [0.714, 4.165, 18.192], [7.131, 3.831, 23.778], [5.38, 1.418, 21.771], [7.135, 1.391, 23.722], [8.799, 6.702, 19.632], [1.806, 6.838, 19.702], [5.384, 6.669, 21.773], [3.705, 0.607, 20.012], [5.382, 2.681, 23.352], [8.883, 4.149, 21.964], [8.889, 1.421, 21.769], [0.133, 5.266, 22.256], [1.886, 6.668, 21.773], [7.134, 0.015, 22.256], [9.384, 8.451, 17.459], [3.634, 3.834, 23.784], [1.487, 1.058, 15.118], [7.133, 5.266, 22.256], [3.634, 0.016, 22.262], [0.117, 5.345, 19.843], [6.727, 3.657, 16.387], [1.057, 8.783, 16.424], [5.188, 5.502, 14.687], [2.265, 8.539, 18.925], [1.886, 9.395, 21.965], [8.885, 7.933, 23.353], [7.182, 0.246, 20.132], [3.633, 6.641, 23.728], [0.134, 1.392, 23.728], [5.381, 4.148, 21.962], [7.091, 8.729, 16.281], [7.134, 9.082, 23.782], [5.081, 3.177, 18.898], [1.663, 0.528, 17.908], [10.434, 2.569, 19.078], [9.27, 2.155, 15.098], [4.183, 8.594, 15.739], [6.65, 1.683, 13.294], [7.76, 1.69, 16.586], [9.134, 5.709, 16.087], [0.046, 0.911, 12.815], [6.251, 8.458, 10.579], [6.01, 0.288, 17.804], [7.028, 4.264, 11.202], [4.962, 1.549, 12.834], [4.509, 5.781, 13.11], [2.501, 9.19, 13.57], [6.028, 8.787, 13.296], [7.408, 8.032, 19.472], [2.806, 2.134, 15.794], [8.008, 5.499, 14.77], [6.613, 4.494, 14.897], [6.844, 3.456, 13.442], [8.361, 5.783, 17.715], [10.459, 7.896, 19.784], [2.43, 3.34, 16.946], [10.287, 0.946, 14.552], [9.86, 7.097, 15.296]]}, "structure_after_r2SCAN": {"cell_angstrom": [10.5, 10.5, 29.0], "elements": "O O O O O O O O O Si O O Si Si O Si Si Si O O O O O O O Si O O O O O Si O O O O O O O O O O Si Si Si O Si O O O Si O O O Si Si O O Si Si Si O Si O Si Si O O Si O Si Si O Hf O O Hf Hf Hf O O Hf Hf O O O O Hf O O O O Hf Hf Hf Hf Hf O O O O Hf Hf O O O Hf O Hf O O O Hf Hf O O Hf O O Hf O Hf O O O Hf Hf O O O O O O Hf O O O O O O O O O O O Ge Ca Ge O O O Ca O Ge O O O Ge O Ge O O O O Ge O", "tags": "0110111011010100010100100010011100100001110011011111110100010000010011112111221212211112112211111122211222221222112122222212122111112212221211111111111111111111111111", "positions_angstrom": [[2.528, 2.356, 7.754], [2.544, 7.972, 11.031], [9.641, 0.408, 10.487], [9.384, 2.866, 5.481], [1.488, 4.255, 11.028], [3.703, 3.142, 14.567], [9.969, 9.723, 15.024], [5.701, 1.542, 8.139], [3.805, 2.665, 10.021], [2.472, 8.577, 9.532], [9.777, 0.232, 5.751], [9.604, 3.027, 11.544], [1.121, 2.605, 8.528], [10.315, 8.473, 16.007], [4.651, 5.591, 5.211], [5.046, 5.304, 8.366], [5.757, 1.38, 6.526], [10.212, 9.639, 9.663], [10.267, 6.33, 7.567], [4.54, 4.2, 12.351], [6.161, 8.542, 7.869], [0.676, 4.146, 8.371], [0.634, 7.843, 12.758], [8.3, 8.687, 6.199], [2.06, 7.514, 8.352], [2.782, 2.344, 6.135], [3.158, 6.612, 13.141], [6.246, 7.569, 5.426], [6.214, 5.723, 7.334], [8.32, 7.705, 12.26], [1.337, 9.741, 9.46], [10.361, 4.438, 11.161], [2.756, 3.814, 5.447], [6.211, 10.37, 6.052], [2.692, 2.3, 12.321], [10.495, 1.789, 7.686], [9.468, 9.701, 8.205], [2.093, 6.323, 6.042], [4.251, 1.66, 5.913], [3.998, 9.074, 9.238], [1.302, 2.025, 10.005], [6.437, 2.251, 10.627], [6.706, 8.83, 6.372], [8.045, 3.649, 6.068], [2.268, 7.925, 12.639], [6.827, 0.826, 14.899], [3.29, 5.213, 6.03], [9.989, 8.176, 10.411], [8.05, 1.052, 12.407], [4.9, 6.622, 9.303], [2.416, 2.851, 10.852], [5.677, 4.094, 9.189], [6.026, 6.391, 12.169], [10.007, 5.748, 12.031], [1.117, 7.121, 7.081], [4.059, 2.771, 13.057], [1.428, 1.684, 5.486], [7.371, 4.934, 5.239], [9.78, 4.975, 8.333], [9.512, 1.356, 11.801], [6.162, 5.963, 5.728], [6.855, 2.518, 6.091], [9.676, 9.382, 6.635], [8.59, 4.231, 7.508], [10.389, 1.69, 6.055], [5.38, 8.199, 9.257], [3.717, 4.89, 7.56], [0.492, 8.458, 6.389], [6.71, 7.919, 12.109], [9.359, 4.937, 9.886], [5.378, 2.473, 9.49], [9.861, 7.394, 11.867], [4.067, 9.008, 23.871], [4.064, 4.584, 18.505], [7.925, 2.519, 18.914], [3.896, 5.578, 20.191], [2.318, 2.607, 23.44], [2.318, 7.856, 23.438], [5.92, 1.261, 19.584], [7.57, 6.567, 23.807], [0.612, 0.125, 20.203], [4.067, 5.192, 22.34], [5.818, 7.855, 23.439], [4.106, 0.714, 15.838], [2.695, 3.288, 19.438], [9.332, 0.239, 18.123], [7.793, 5.19, 20.193], [0.571, -0.058, 22.34], [2.363, 5.702, 18.071], [5.655, 5.528, 17.872], [0.566, 3.758, 23.864], [5.816, 9.322, 22.051], [2.289, 1.404, 19.698], [9.322, 1.383, 19.762], [2.865, 9.633, 15.502], [7.832, 9.345, 18.215], [7.118, 4.413, 18.488], [10.613, 4.379, 16.536], [0.569, 6.568, 23.807], [4.069, 1.318, 23.813], [2.318, 4.072, 22.049], [6.058, 9.468, 15.25], [0.944, 9.349, 18.543], [9.32, 9.326, 22.047], [2.32, 1.345, 21.859], [9.321, 6.597, 21.853], [9.318, 2.605, 23.433], [0.569, 9.01, 23.864], [1.076, 4.109, 18.289], [7.565, 3.756, 23.86], [5.814, 1.343, 21.853], [7.569, 1.316, 23.804], [9.208, 6.634, 19.734], [2.213, 6.786, 19.788], [5.818, 6.594, 21.855], [4.115, 0.56, 20.081], [5.816, 2.606, 23.434], [9.317, 4.075, 22.046], [9.323, 1.346, 21.851], [0.567, 5.191, 22.338], [2.32, 6.594, 21.855], [7.568, -0.06, 22.338], [9.712, 8.404, 17.518], [4.068, 3.759, 23.866], [1.696, 1.034, 15.14], [7.567, 5.192, 22.338], [4.068, -0.059, 22.344], [0.529, 5.289, 19.948], [6.98, 3.605, 16.458], [1.373, 8.728, 16.466], [5.403, 5.496, 14.735], [2.655, 8.48, 18.968], [2.321, 9.32, 22.047], [9.319, 7.858, 23.435], [7.59, 0.168, 20.195], [4.068, 6.567, 23.81], [0.568, 1.317, 23.81], [5.815, 4.073, 22.044], [7.39, 8.709, 16.349], [7.568, 9.008, 23.864], [5.467, 3.146, 19.029], [2.049, 0.473, 17.963], [10.828, 2.512, 19.193], [9.444, 2.076, 15.088], [4.419, 8.557, 15.759], [6.806, 1.693, 13.415], [8.024, 1.641, 16.682], [9.471, 5.611, 16.166], [0.168, 0.882, 12.816], [6.294, 8.444, 10.595], [6.354, 0.251, 17.884], [7.049, 4.235, 11.254], [5.131, 1.576, 12.9], [4.674, 5.772, 13.176], [2.666, 9.164, 13.574], [6.198, 8.798, 13.34], [7.838, 7.977, 19.559], [3.024, 2.101, 15.82], [8.263, 5.48, 14.896], [6.843, 4.502, 15.004], [7.013, 3.464, 13.531], [8.743, 5.701, 17.806], [10.861, 7.838, 19.833], [2.742, 3.292, 17.005], [10.497, 0.883, 14.574], [10.204, 7.003, 15.381]]}, "run_times": ["melt and quench of 2 cells with the learned potential PET-MAD, 64 runs (166 atoms): 2,285 to 4,811 s each on 4 vCPUs (AMD EPYC, Intel Xeon).", "r²SCAN relaxation, 128 runs (166 atoms): 95 to 694 s each on 16 vCPUs (AMD EPYC, Intel Xeon).", "HSE06 single point, 4 runs (166 atoms): 393 to 558 s each on 16 vCPUs (AMD EPYC)."]}